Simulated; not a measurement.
{"material": "amorphous SiO₂/largely crystalline HfO₂ with an oxide layer of Ba", "family": "dipole layers between amorphous silica and largely crystalline hafnia", "design": {"dopant": "Ba", "codopant": null, "share": 50}, "added_cations_1e14_per_cm2": {"Ba": 7.26}, "method": "Learned potentials made this structure. NEP89 quenched the two films, and PET-MAD relaxed them, and then, with every mass set to 25 u, melted the middle of the stack at 5000 K, held it at 3200 K for 4.5 ps, cooled it to 1400 K in 9 ps and then to 100 K, and relaxed it. r²SCAN at 500 eV (PAW, Γ point, dipole correction) then relaxed it for up to 12 steps, towards 0.12 eV/Å. Atoms tagged 0 stayed where the potentials put them, and those tagged 2 moved as one body. The undoped stacks' and crystalline oxides' values were calculated beforehand in the DFT code, with the same PAW files. A threshold shift is the vacuum step of a blank, which is the same stack with a layer of HfO₂, less this stack's.", "check_against_measurements": "This method missed its check: for six elements, differences between mean shifts were 0.32 V off, where 0.25 was allowed and predicting no change gives 0.44. That supports a large change's direction, and not its size. The other quantities are unchecked. No measured shift was compared for Ba.", "limits": "There is no silicon channel, gate metal or fixed charge, and the layer was put at the interface by hand. The potentials have no explicit long-range electrostatics. PET-MAD's energies favour large dipoles more than r²SCAN's do, so it probably exaggerates differences between layers. The slab's free faces can set its gap. The melt's height is fixed by an assumed volume for each oxide, which the added thickness mostly repeats.", "note": "This is one small glass. Its step scatters from glass to glass by 0.6 to 1.2 V, depending on the layer, so only the mean of many is a prediction. A state's shares are as the DFT code divides it among the atoms, and another division would give other shares.", "zero_of_the_shifts": "The blank only adds HfO₂ to HfO₂, which should shift nothing, yet its vacuum step lies 0.26 ± 0.05 V from that of the stack with no layer, for an unknown cause. So the zero of these shifts is unsure by about that much, and those from the blank were mostly more negative than the measured ones.", "threshold_shift_of_all_cells_V": {"mean": -1.329, "standard_error": 0.079, "cells": 126, "mean_from_the_stack_with_no_layer": -1.066}, "r2SCAN": {"vacuum_step_hafnia_less_silica_eV": -0.008, "slab_gap_eV": 4.096, "highest_filled_state_shares": {"Si": 0.0, "O": 0.92, "Hf": 0.04, "Ba": 0.04}, "lowest_empty_state_shares": {"Si": 0.25, "O": 0.71, "Hf": 0.0, "Ba": 0.04}, "threshold_shift_V": -1.905, "largest_force_left_eV_per_angstrom": 0.103, "dopants": {"Ba": {"effective_coordination_number": 5.78, "oxygen_bond_angstrom": 2.709, "share_of_its_oxygens_on_Si": 0.66, "share_of_its_oxygens_on_Hf": 0.4}}, "Si_O_Si_bridges": 42, "oxygens_on_one_Si": 12, "O_O_bonds": 0}, "structure_from_the_learned_potentials": {"cell_angstrom": [10.5, 10.5, 30.0], "elements": "Si Si O O O O Si Si O Si Si Si O O Si O O O O O Si Si Si O Si Si O O Si Si O Si O O O O O Si Si O O O O O O O O O O O Si O Si O O O Si O O O Si O O O O O O O O Si Si O O O O O O O O Hf Hf O Hf Hf O O Hf O O Hf Hf O O O Hf O O O O O O O Hf O O Hf Hf Hf Hf O O Hf Hf O O O Hf Hf O O O O O O Hf O O Hf Hf O O O O Hf O O Hf O O O Hf O Hf O O Ba O O Ba Ba O Ba Ba O Ba Ba O O O Ba", "tags": "0101000101110111110101010110000011101111000110111011010110100001100110101222221122222221122112121212111111122221122122211121221212122111112211111111111111111111", "positions_angstrom": [[0.085, 1.847, 6.494], [1.097, 8.233, 9.548], [5.733, 1.923, 9.156], [1.234, 2.789, 11.304], [9.48, 2.924, 5.863], [9.494, 8.159, 6.434], [8.336, 3.964, 6.489], [0.529, 9.725, 11.994], [6.788, 7.422, 6.204], [2.824, 2.969, 11.588], [6.948, 1.741, 10.249], [2.242, 1.127, 13.791], [6.843, 3.628, 5.915], [3.095, 6.765, 11.964], [4.472, 7.622, 11.651], [1.683, 5.908, 14.213], [5.825, 6.675, 12.028], [10.321, 8.278, 12.458], [8.656, 5.58, 6.385], [7.969, 9.829, 13.368], [0.212, 9.227, 6.785], [0.047, 3.889, 11.478], [4.4, 2.756, 8.761], [9.756, 0.193, 11.623], [8.275, 7.118, 6.866], [9.37, 7.59, 11.275], [1.471, 9.298, 10.743], [4.267, 8.167, 5.422], [3.259, 9.254, 6.173], [3.869, 7.798, 8.541], [1.657, 8.867, 6.061], [5.261, 3.991, 6.176], [7.418, 2.315, 13.862], [8.464, 6.366, 11.857], [1.324, 10.328, 13.245], [4.216, 2.88, 5.551], [4.539, 9.003, 12.34], [5.621, 0.564, 17.246], [7.151, 6.337, 12.94], [3.663, 3.137, 10.164], [1.594, 2.156, 5.945], [10.28, 0.24, 6.298], [2.362, 7.375, 8.969], [4.693, 7.679, 9.951], [1.222, 2.159, 14.456], [8.092, 7.309, 8.486], [8.365, 1.57, 9.493], [3.187, 1.661, 12.484], [7.025, 3.067, 11.22], [3.715, 9.208, 7.743], [7.739, 3.348, 12.723], [8.267, 8.714, 10.895], [5.203, 6.975, 6.102], [7.06, 4.736, 13.217], [8.313, 3.641, 8.07], [6.721, 0.371, 16.122], [8.22, 10.056, 11.831], [0.012, 2.103, 8.095], [10.427, 7.242, 10.101], [4.516, 6.73, 7.541], [3.172, 1.799, 6.222], [5.078, 5.465, 5.476], [3.427, 1.845, 7.833], [3.084, 4.266, 12.51], [9.803, 3.846, 10.034], [3.462, 0.288, 5.665], [4.916, 3.97, 7.788], [3.266, 0.549, 14.857], [6.953, 0.448, 11.211], [9.313, 2.744, 8.964], [2.17, 5.636, 12.719], [0.502, 9.185, 8.403], [0.333, 7.624, 18.715], [4.418, 4.28, 22.765], [1.942, 2.524, 24.523], [4.751, 6.029, 24.576], [10.001, 2.522, 24.577], [1.942, 6.027, 24.523], [9.064, 5.982, 16.949], [9.515, 6.039, 18.876], [3.308, 9.526, 23.05], [7.191, 9.528, 24.521], [5.896, 7.775, 24.151], [0.644, 4.272, 24.152], [4.418, 0.777, 22.766], [1.89, 7.777, 22.564], [0.643, 7.773, 24.151], [3.031, 7.886, 18.819], [9.949, 9.428, 16.79], [0.647, 0.772, 24.152], [8.559, 9.525, 23.049], [8.221, 4.108, 18.863], [5.55, 7.564, 19.284], [9.671, 0.774, 22.765], [4.287, 2.718, 19.239], [7.141, 7.773, 22.564], [3.329, 0.787, 19.112], [1.942, 9.525, 24.523], [8.268, 7.977, 18.822], [7.192, 6.028, 24.524], [0.617, 0.856, 18.582], [3.053, 9.471, 20.938], [7.085, 4.077, 20.477], [5.414, 4.6, 19.5], [5.87, 2.328, 20.419], [1.624, 7.717, 20.374], [1.606, 4.371, 20.388], [3.307, 6.029, 23.05], [5.893, 0.775, 24.152], [4.75, 9.526, 24.576], [7.188, 2.525, 24.521], [4.428, 9.419, 19.426], [9.742, 9.521, 18.76], [10.001, 6.023, 24.574], [1.891, 4.276, 22.566], [8.567, 0.767, 18.933], [8.558, 2.523, 23.051], [8.558, 6.024, 23.049], [4.748, 2.529, 24.578], [8.404, 9.522, 20.915], [3.073, 2.64, 20.9], [0.602, 9.55, 20.373], [9.668, 4.271, 22.766], [8.354, 2.479, 20.924], [3.308, 2.528, 23.049], [7.14, 0.775, 22.565], [0.582, 2.558, 20.481], [5.893, 4.277, 24.153], [9.715, 2.506, 18.828], [7.138, 4.277, 22.567], [8.012, 6.024, 20.742], [1.891, 0.778, 22.565], [9.669, 7.774, 22.762], [7.126, 7.948, 20.492], [0.323, 4.416, 18.71], [3.031, 6.028, 20.799], [7.177, 0.708, 20.446], [2.966, 4.256, 18.704], [4.419, 7.778, 22.763], [10.001, 9.523, 24.576], [1.7, 0.817, 20.384], [0.428, 6.031, 20.669], [4.195, 6.066, 18.742], [5.838, 9.55, 20.887], [9.366, 3.514, 12.531], [9.244, 0.899, 15.095], [4.586, 9.755, 17.219], [6.078, 0.187, 18.785], [6.729, 5.725, 9.592], [7.216, 4.056, 16.38], [7.445, 7.051, 14.311], [1.349, 4.035, 16.188], [6.645, 7.951, 16.635], [0.788, 5.283, 11.833], [2.115, 10.093, 16.825], [10.02, 7.41, 15.059], [4.976, 5.957, 17.007], [9.596, 2.735, 16.874], [5.045, 2.105, 17.392], [5.523, 0.339, 13.661]]}, "structure_after_r2SCAN": {"cell_angstrom": [10.5, 10.5, 30.0], "elements": "Si Si O O O O Si Si O Si Si Si O O Si O O O O O Si Si Si O Si Si O O Si Si O Si O O O O O Si Si O O O O O O O O O O O Si O Si O O O Si O O O Si O O O O O O O O Si Si O O O O O O O O Hf Hf O Hf Hf O O Hf O O Hf Hf O O O Hf O O O O O O O Hf O O Hf Hf Hf Hf O O Hf Hf O O O Hf Hf O O O O O O Hf O O Hf Hf O O O O Hf O O Hf O O O Hf O Hf O O Ba O O Ba Ba O Ba Ba O Ba Ba O O O Ba", "tags": "0101000101110111110101010110000011101111000110111011010110100001100110101222221122222221122112121212111111122221122122211121221212122111112211111111111111111111", "positions_angstrom": [[0.085, 1.847, 6.494], [1.101, 8.224, 9.534], [5.733, 1.923, 9.156], [1.252, 2.786, 11.2], [9.48, 2.924, 5.863], [9.494, 8.159, 6.434], [8.336, 3.964, 6.489], [0.522, 9.678, 11.977], [6.788, 7.422, 6.204], [2.832, 2.918, 11.541], [6.96, 1.707, 10.218], [2.238, 1.108, 13.681], [6.843, 3.628, 5.915], [3.171, 6.685, 11.873], [4.508, 7.616, 11.636], [1.872, 5.907, 14.181], [5.885, 6.71, 11.995], [10.311, 8.225, 12.388], [8.656, 5.58, 6.385], [7.912, 9.743, 13.294], [0.212, 9.227, 6.785], [0.08, 3.882, 11.453], [4.4, 2.756, 8.761], [9.752, 0.16, 11.633], [8.275, 7.118, 6.866], [9.371, 7.554, 11.186], [1.473, 9.278, 10.727], [4.267, 8.167, 5.422], [3.259, 9.254, 6.173], [3.869, 7.798, 8.541], [1.657, 8.867, 6.061], [5.261, 3.991, 6.176], [7.48, 2.279, 13.82], [8.472, 6.309, 11.713], [1.346, 10.24, 13.229], [4.216, 2.88, 5.551], [4.497, 8.975, 12.374], [5.913, 0.386, 17.067], [7.221, 6.294, 12.86], [3.676, 3.168, 10.139], [1.594, 2.156, 5.945], [10.28, 0.24, 6.298], [2.362, 7.375, 8.969], [4.712, 7.708, 9.936], [1.195, 2.22, 14.116], [8.092, 7.309, 8.486], [8.378, 1.547, 9.461], [3.194, 1.559, 12.347], [7.061, 3.024, 11.184], [3.715, 9.208, 7.743], [7.772, 3.318, 12.68], [8.295, 8.698, 10.807], [5.203, 6.975, 6.102], [7.053, 4.702, 13.115], [8.313, 3.641, 8.07], [6.988, 0.186, 15.924], [8.208, 10.007, 11.78], [0.012, 2.103, 8.095], [10.45, 7.197, 10.04], [4.516, 6.73, 7.541], [3.172, 1.799, 6.222], [5.078, 5.465, 5.476], [3.427, 1.845, 7.833], [3.127, 4.186, 12.491], [9.804, 3.858, 10.019], [3.462, 0.288, 5.665], [4.916, 3.97, 7.788], [3.235, 0.648, 14.829], [6.946, 0.398, 11.149], [9.313, 2.744, 8.964], [2.266, 5.584, 12.677], [0.502, 9.185, 8.403], [0.68, 7.434, 18.505], [4.788, 4.068, 22.553], [2.312, 2.313, 24.311], [5.121, 5.818, 24.365], [10.371, 2.311, 24.365], [2.312, 5.816, 24.311], [9.435, 5.732, 16.772], [9.854, 5.833, 18.708], [3.678, 9.315, 22.838], [7.561, 9.317, 24.309], [6.266, 7.564, 23.939], [1.014, 4.06, 23.94], [4.788, 0.566, 22.554], [2.26, 7.566, 22.352], [1.013, 7.562, 23.939], [3.373, 7.684, 18.594], [10.171, 9.253, 16.618], [1.017, 0.561, 23.94], [8.929, 9.314, 22.838], [8.563, 3.912, 18.679], [5.882, 7.355, 19.099], [10.041, 0.562, 22.553], [4.621, 2.537, 19.041], [7.511, 7.562, 22.352], [3.679, 0.585, 18.918], [2.312, 9.313, 24.311], [8.602, 7.748, 18.625], [7.562, 5.817, 24.312], [0.946, 0.607, 18.396], [3.412, 9.249, 20.729], [7.425, 3.869, 20.277], [5.771, 4.396, 19.267], [6.224, 2.123, 20.189], [1.977, 7.51, 20.171], [1.962, 4.163, 20.19], [3.677, 5.817, 22.838], [6.263, 0.564, 23.94], [5.12, 9.314, 24.364], [7.558, 2.313, 24.31], [4.767, 9.211, 19.229], [10.058, 9.323, 18.613], [10.371, 5.812, 24.362], [2.261, 4.064, 22.355], [8.883, 0.564, 18.734], [8.928, 2.311, 22.839], [8.928, 5.812, 22.837], [5.118, 2.318, 24.366], [8.76, 9.309, 20.684], [3.434, 2.445, 20.694], [0.955, 9.332, 20.198], [10.038, 4.06, 22.554], [8.708, 2.273, 20.707], [3.678, 2.317, 22.838], [7.51, 0.564, 22.353], [0.948, 2.34, 20.284], [6.263, 4.066, 23.941], [10.043, 2.292, 18.67], [7.508, 4.066, 22.355], [8.371, 5.816, 20.538], [2.261, 0.567, 22.353], [10.039, 7.563, 22.55], [7.467, 7.735, 20.29], [0.654, 4.201, 18.547], [3.394, 5.823, 20.584], [7.507, 0.5, 20.239], [3.305, 4.063, 18.492], [4.789, 7.566, 22.551], [10.371, 9.312, 24.364], [2.057, 0.601, 20.176], [0.783, 5.832, 20.47], [4.537, 5.864, 18.533], [6.188, 9.348, 20.684], [9.393, 3.53, 12.502], [9.4, 0.767, 14.965], [4.869, 9.594, 16.992], [6.414, -0.046, 18.568], [6.705, 5.704, 9.576], [7.417, 3.943, 16.279], [7.653, 6.967, 14.206], [1.529, 3.88, 16.038], [6.946, 7.87, 16.49], [0.841, 5.258, 11.848], [2.365, 9.652, 16.642], [10.231, 7.254, 14.956], [5.333, 5.794, 16.803], [9.901, 2.522, 16.726], [5.385, 1.933, 17.204], [5.551, 0.35, 13.649]]}, "run_times": ["melt and quench of 2 cells with the learned potential PET-MAD, 64 runs (160 atoms): 2,282 to 7,462 s each on 4 vCPUs (AMD EPYC, Intel Xeon).", "r²SCAN relaxation, 126 runs (160 atoms): 100 to 864 s each on 16 vCPUs (AMD EPYC, Intel Xeon).", "HSE06 single point, 4 runs (160 atoms): 441 to 710 s each on 16 vCPUs (AMD EPYC, Intel Xeon)."]}